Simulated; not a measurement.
{"formula": "ZrSiO4", "space_group": "I4_1/amd", "property": "the electronic and static permittivities, Born charges and optical vibrations at Γ", "method": {"name": "the dielectric response, starting from the crystal as relaxed in r²SCAN+D4", "program": "our DFT code", "run_in": "r²SCAN+D4", "as_run": ["Our DFT code calculated the response to a field by perturbation theory in r²SCAN, and the vibrations at Γ from displacements in r²SCAN+D4, for the relaxed crystal."], "by_quantity": ["birefringence: r²SCAN, of the electrons alone, at long wavelengths; in size", "electronic permittivity: r²SCAN", "refractive index: r²SCAN, of the electrons alone, at long wavelengths"], "in_general": "Perturbation theory gives the electronic permittivity and, except in most magnets, the Born charges. Where it can't take the ground state's functional, another stands in. Harmonic vibrations give the ions' part. Against measurements, r²SCAN's electronic permittivity was typically 5% off (HSE06's 2%), at worst 31% high or 66% low, and the top frequency 3%. Across 120 crystals, r²SCAN's static permittivity was typically 4% off below 20, and 21% above. Our DFT code gives the electrons' response and force constants. A repeat uses VASP. Our own scripts take slopes where runs give only forces or Berry phases, impose symmetry and sum rules, find the modes, and apply Gonze and Lee's formulas."}, "notes": ["Our DFT code calculated the response to a field by perturbation theory in r²SCAN, and the vibrations at Γ from displacements in r²SCAN+D4, for the relaxed crystal."], "structure": {"origin_choice": 2, "cell": {"a": 6.61, "c": 5.981}, "sites": [["Zr", "4a", 0, 0.75, 0.125], ["Si", "4b", 0, 0.25, 0.375], ["O", "16h", 0, 0.0658, 0.1958]], "relaxed_in": "r²SCAN+D4", "starting_structure": "a measured one from the Crystallography Open Database"}, "values": {"electronic_permittivity": "3.87 (in r²SCAN)", "static_permittivity": 12.2, "refractive_index": "1.968 (in r²SCAN)", "birefringence": "0.051 (in r²SCAN)", "lowest_optical_vibration_at_Γ_in_cm⁻¹": 135, "highest_vibration_at_Γ_without_the_longitudinal_shift_in_cm⁻¹": 1018, "highest_vibration_at_Γ_with_the_longitudinal_shift_in_cm⁻¹": 1106}, "notes_on_the_results": {"notes": ["Electronic permittivity ε∞, with the ions held: 3.80 in the plane of a and b and 4.00 along c, with a mean of 3.87. Well below the gap and above the vibrations, the mean gives a refractive index of 1.968, and the birefringence is 0.051, with the higher index for a field along c.", "Born charges in e, as means over directions: Zr +5.17, Si +3.62 (principal values +3.23, +3.23 and +4.40), O −2.20 (principal values −3.23, −2.20 and −1.16).", "Static permittivity, with the ions free and the cell held: 12.4 in the plane of a and b and 11.7 along c, with a mean of 12.2. Of the 8.34 that the ions add to the mean, 4.33 comes from the vibration at 274 cm⁻¹ (kinetic energy 47% Zr and 46% O), 2.16 from that at 330 cm⁻¹ (55% O and 43% Zr) and 0.86 from that at 874 cm⁻¹ (62% O and 38% Si). The polar vibrations' mean frequency, weighted by what each adds and taken over inverse squares, is 317 cm⁻¹.", "Optical vibrations at Γ, without the longitudinal shift, run from 135 to 1018 cm⁻¹, and number 33. The lowest one's kinetic energy is 100% O, and the highest one's 65% O and 35% Si. With the field that a long polar wave brings, the highest frequency in any direction is 1106 cm⁻¹, and that vibration's kinetic energy is 53% O and 46% Si."]}, "run_times": {"this_calculation": ["Our DFT code, r²SCAN+D4 finite-difference Γ-point phonons with their ground state (12 atoms, 4×4×4 k-mesh): 20 s on 16 vCPUs (Intel Xeon).", "Our DFT code, r²SCAN DFPT permittivity and Born charges with their ground state (12 atoms, 4×4×4 k-mesh): 39 s on 4 vCPUs (Intel Xeon).", "Together these used 7.9 vCPU-minutes."]}}